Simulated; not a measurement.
{"formula": "SiO2", "space_group": "P3_221", "property": "point defect", "of": {"defect": "Na on Si's site"}, "method": {"name": "DD-RSH-CAM supercell at one k-point, with the atoms relaxed from where r²SCAN left them after a search in PBEsol, and corrected for its size", "program": "VASP 6.6.1, with our DFT code for the band gap and the permittivities, and pydefect 0.10.1 for the correction", "known_error": "This sort of defect wasn't checked systematically, but donors' levels deeper than 0.1 eV were 0.4 eV from measured ones on average, and anion vacancies' 0.2 eV; those tests had no relaxation in the hybrid. This method failed a later check on impurities of many sorts, though it would have passed without the cases in Ge. It missed 6 of 24 measured levels, and we allowed at most a fifth. With each missed one put at a band edge, it was off by 19% of the gap on average, and a guess of mid-gap by 28%. That leaves out 82 more, which it hadn't settled or hadn't been run for. Of the 17 in hosts other than Ge it missed 3, and was off by 14%, against that guess's 25%."}, "notes": ["Charges from +3 to −3 were calculated, in a supercell of 72 atoms whose images lie 9.8 Å apart. There, at one mean-value k-point, away from Γ, VASP relaxed 40 defect structures with PBEsol, and then, with r²SCAN, the best at each charge that the defect held. A relaxation stops, often at its first step in the second functional, once it is predicted to gain under 4 meV more in the first or 8 meV in the second, and that gain is counted. One that runs out of steps may have up to 50 meV left. The size correction (after Kumagai and Oba) uses a static permittivity of 4.4 to 4.6 by axis.", "The remaining notes are on the crystal's structure and ground state.", "The gap in r²SCAN is typically 20 to 30% too narrow, by our tests."], "caution": "Some of these results are doubtful; see the notes after them.", "structure": {"cell": {"a": 4.923, "c": 5.418}, "sites": [["Si", "3a", 0.4693, 0, "2/3"], ["O", "6c", 0.1448, 0.7315, 0.5483]], "relaxed_in": "r²SCAN", "starting_structure": "a measured one from the Crystallography Open Database"}, "values": {"stable_charges": null, "transition_levels": null}, "ground_state": {"method": "r²SCAN", "program": "our DFT code", "energy_above_hull_meV_per_atom": 0, "magnetic_order": "none"}, "notes_on_the_results": {"notes": ["The defect's levels aren't settled, since at a charge of +3, +1, 0 and −1 the whole cell rearranged. Started from the same rearrangement, the perfect supercell gains nothing that matters in PBEsol, so the rearrangement is the defect's own, and reaches too far for this cell. The study goes on without counting those runs of the defect, so none of the numbers below is settled. That leaves no calculated state at a charge of +3 and −1, though one there may be stable. It may lie far lower, so any formation energy below may be far too high, and any charge beyond those that were calculated is a guess.", "VASP then relaxed the perfect cell and ten of the defect's structures in DD-RSH-CAM, on the same lattice. The perfect cell's atoms moved by up to 0.12 Å, which gained 1.12 eV, and the defect's structures were given the same moves beforehand. The valence-band top is the perfect cell's highest level, moved by r²SCAN's step from its k-point to the true top. The gap of 10.94 eV is DD-RSH-CAM's by our DFT code on r²SCAN's structure, plus the 0.09 eV by which relaxing widened it at the cell's k-point. DD-RSH-CAM's share of exact exchange falls from 100% at short range to 42% at long range, which is the inverse of the crystal's electronic permittivity, and is half way between at 0.3 Å.", "Its levels in DD-RSH-CAM aren't settled, since not every run finished soundly.", "Counting from the valence-band top, the study from r²SCAN's energies, in HSE06's gap of 7.8 eV, has (+2/0) at 2.53 eV; (0/−2) unsettled at 2.68 eV; (−2/−3) at 5.40 eV. That puts (+2/0) 5.25 eV and (−2/−3) 2.38 eV below HSE06's conduction-band bottom. That study's energy at a charge of −2 isn't plain r²SCAN's, whose self-interaction tends to spread a carrier. The trapped hole's energy is taken from its orbital, as calculated in the same structure without that carrier.", "These further numbers aren't settled. States at a charge of +3, +1, 0 and −1 aren't counted, since the whole cell rearranged before the hybrid's own relaxation. A state at a charge of +1 isn't counted, since in the hybrid even the atoms far from the defect moved a long way. If they are counted, then by DD-RSH-CAM's own states, at +3, +2, +1, 0, −1, −2 and −3, (+3/+1) lies 3.29 eV above the valence-band top, (+1/−1) lies 5.38 eV below the conduction-band bottom, (−1/−2) lies 4.76 eV below the conduction-band bottom, (−2/−3) lies 4.11 eV below the conduction-band bottom, the uncounted state at a charge of +1 misses being stable by 1.13 eV and the uncounted state at a charge of 0 misses being stable by 1.55 eV.", "No functional gave this defect settled charges or levels, so there are none to compare."]}, "run_times": {"this_property": ["Our DFT code, r²SCAN DFPT permittivity and Born charges with their ground state (9 atoms, 5×5×5 k-mesh, further k-points of its own for the field's response): 7 s on 4 vCPUs (AMD EPYC 9R45).", "Our DFT code, RPA@r²SCAN dielectric matrix at one q-point with its ground state (9 atoms, 9 k-points, 1,021 empty bands, 150 eV screening cutoff): 10 s on 16 vCPUs (AMD EPYC).", "Our DFT code, DD-RSH-CAM single point (9 atoms, 4×4×4 k-mesh): 12 s on 16 vCPUs (AMD EPYC).", "Our DFT code, DD-RSH-CAM's screened stand-in single point with band energies (9 atoms, 4×4×4 k-mesh, bands at 3 k-points): 17 s on 16 vCPUs (AMD EPYC).", "Our DFT code, r²SCAN single point (9 atoms, 5×5×5 k-mesh): 3 s on 4 vCPUs (AMD EPYC).", "Our DFT code, HSE06 single point with band energies (9 atoms, 4×4×4 k-mesh, bands at 3 k-points): 11 s on 16 vCPUs (AMD EPYC).", "Our DFT code, r²SCAN single point with band energies (9 atoms, 180 k-points, bands at 4 k-points): 4 s on 4 vCPUs (AMD EPYC).", "Our DFT code, r²SCAN DFPT Γ-point phonons, permittivity and Born charges with their ground state (9 atoms, 5×5×5 k-mesh, further k-points of its own for the field's response): 11 s on 16 vCPUs (AMD EPYC).", "pydefect, finite-size charge corrections, 69 runs: 2 to 5 s each on 4 vCPUs, summing to 2.5 min.", "Its runs, timed or not, include those on the perfect crystal, and the semilocal search for the defect's structures."]}}